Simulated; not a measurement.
{"formula": "EuAg4Sb2", "space_group": "R-3m", "property": "optical response and colour of a metal", "method": {"name": "r²SCAN", "program": "dft", "known_error": "In our tests on 21 metals, its reflectance near 633 nm missed the measured one by 4 percentage points in the median, but by 19 to 28 in copper, TiN and AuAl₂, and in an earlier test by 38 in VN."}, "notes": ["The spectrum is that of independent particles, without local fields or spin–orbit coupling. The free electrons' damping isn't calculated, but taken as 0.1 eV. The transitions between bands are smeared by 0.1 eV, and their lifetimes, which would smooth peaks and dips, are left out.", "A reflectance is a flat surface's at normal incidence, and the colour is that of its mirror reflection in daylight. They and ε are means over polarisations. The film is free-standing and has that mean ε, and the sunlight is AM1.5G. The sphere is far smaller than the wavelength, and a value for a range is a mean over photon energy. The dip is the lowest clear local minimum from 390 to 750 nm, and its place is only rough.", "r²SCAN puts the filled d bands of Ag too high, so any transitions from them begin too low, in a true metal by some tenths of an eV. These are the figures of the magnetic order that is given, and can change much with that order. The plasma energy and colour can be far off if the moments are false. r²SCAN misplaces the f levels of Eu, so the transitions from or to them are unreliable.", "The lowest plasmon is taken as the first energy at which ε₁ rises through zero with an ε₂ under 2, or under 5 if that zero is sharp. The strongest peak of energy loss can lie far higher. Over 8 eV ε₁ often grazes zero, so the plasmon can be many eV wide, and another zero could have counted. Its energy hasn't been tested against measurement.", "The remaining notes are on the crystal's structure and ground state.", "r²SCAN puts Eu's filled 4f levels too high, which narrows the gap of a compound of divalent Eu or closes it, and its volume can be 5% too small.", "r²SCAN can choose the wrong magnetic order in a metal."], "structure": {"cell": {"a": 4.72, "c": 24.763}, "sites": [["Eu", "3a", 0, 0, 0], ["Ag", "6c", 0, 0, 0.1439], ["Ag", "6c", 0, 0, 0.435], ["Sb", "6c", 0, 0, 0.2585]], "relaxed_in": "r²SCAN", "starting_structure": "a measured one from the Crystallography Open Database"}, "values": {"unscreened_plasma_energy_of_free_electrons_eV": 2.81, "least_unscreened_plasma_energy_over_polarisations_eV": 2.7, "polarisation_of_plasmon_and_onset": "along c", "lowest_plasmon_eV": 10.79, "interband_onset_eV": null, "reflectance_percent": {"450 nm": 44, "550 nm": 48, "633 nm": 50, "650 nm": 50}, "permittivity_at_633_nm": {"ε1": 11, "ε2": 21}, "dip_in_reflectance": {"wavelength_nm": 430, "reflectance_percent": 43}, "interband_ε2": {"0.5 eV": 15, "0.75 eV": 11, "1 eV": 9.1, "1.25 eV": 8.1, "1.5 eV": 9.5, "2 eV": 21, "3 eV": 14, "5 eV": 6.6}, "colour_CIELAB": {"L*": 75, "a*": 0, "b*": 4, "C*": 4}, "sunlight_absorbed_by_an_opaque_piece_percent": 55, "daylight_through_a_10_nm_film_percent": 24, "width_of_hyperbolic_range_eV": 0.0, "absorption_of_a_small_sphere_in_water_um2_per_um3": {"400 to 700 nm": 12, "700 to 1350 nm": 3.8}, "mean_interband_ε2_from_800_to_2500_nm": 9.5}, "ground_state": {"method": "r²SCAN", "program": "dft", "energy_above_hull_meV_per_atom": 4, "magnetic_order": "ferromagnetic"}, "notes_on_the_results": {"notes": ["The free electrons' plasma energy is 2.81 eV (2.7 across c and 3.0 along c). The plasmon is given for light polarised along c, where the crystal conducts best. That polarisation's ε₁ first rises through zero at 0.80 eV, but with an ε₂ of 9.1 that is too damped to count as a plasmon. The lowest zero that is sharp, or has little loss, is the plasmon at 10.79 eV.", "Up to 8 eV, the mean ε₂ of the transitions between bands has a local peak of 21 at 2.0 eV. For light polarised along c, the ε₂ of the transitions between bands is already over 1 at 0.3 eV, the lowest energy that is looked at, so no onset is given. A clear window, in which it stays under 1 just above the plasmon, is looked for only where the plasmon lies under 5 eV.", "The absorption of a small sphere of it in water has no strong, clear peak between 0.5 and 5 eV, but rises to 80 μm² per μm³ by 5 eV. The sphere's plasmon needs ε₁ near −3.5 and a small ε₂.", "From 0.64 eV to 0.79 eV, ε₁ is negative for one polarisation and positive for another, and that is the widest of several such stretches. But to count as hyperbolic it has to be larger in size than ε₂ in both, and no such range is 0.05 eV wide. Within that stretch it comes nearest at 0.71 eV, where ε is 4.9 + 13i across c and −3.6 + 10i along c.", "The remaining notes are on the crystal's structure and ground state.", "Spin–orbit coupling takes the ground state's density of states at the Fermi level from 0.24 to 0.29 per eV per atom."]}, "run_times": {"this_property": ["r²SCAN single point with independent-particle optics (7 atoms, 784 k-points, 58 empty bands, spin-polarised): 16 min on 16 vCPUs (AMD EPYC)."]}}